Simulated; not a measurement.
{"material": "amorphous Zr₀.₇B₀.₃O₁.₃₅N₀.₃₄ on 4H-SiC", "family": "amorphous insulators on GaN and silicon carbide", "design": {"channel": "4H-SiC", "host": "Zr", "guest": "B", "share": 0.3, "nitrogen": 0.2}, "what": "one cell of amorphous Zr₀.₇B₀.₃O₁.₃₅N₀.₃₄", "formula": "Zr28B12N14O53", "method": "Quenched from the melt with the learned potential PET-MAD, which also gave the vibrations, and relaxed with its cell in r²SCAN (our DFT code). The gap with vibrations is from one snapshot, so its difference from the gap at rest is noisy. A gap is at Γ. It passes over one filled level for every 20 anions, and up to as many empty ones that are spread over fewer than ten atoms. The optical permittivity is from r²SCAN in VASP.", "check_against_measurements": {"summary": "Barriers for holes were compared with 18 photoemission values from three groups, mostly of simple oxides on GaN. A change of insulator within one group's values was 0.63 eV off, against 1.03 eV for predicting no change, but among the metal oxides alone it was hardly better than predicting no change. Barriers for electrons failed the same check (1.6 eV off, no better than no change), and oxynitrides, the interface's own dipole and the other properties are unchecked.", "properties": {"barrier for holes": {"bar": "missed, with an error in a change of 0.63 eV, where 0.5 was allowed and predicting no change gives 1.03", "least_change_taken_as_resolved": "0.65 eV"}}, "failed": {"barrier for electrons": "an error in a change of 1.63 eV, against a bar of 0.50 and 1.60 for predicting no change"}}, "known_limit": "Against 12 measured cases on GaN and SiC, ten of this method's conduction edges were within about 0.8 eV, as often high as low. MgO's was about 3 eV too low, and that of an oxide of Al and Ti 1.5 eV too high. So a change in the barrier for electrons between insulators was no better than predicting none.", "caveats": ["By our own rule, a cell is partly crystallised if its cations' strongest Bragg peak is over half a perfect crystal's. Glassy ones have 0.15 to 0.4 of it, and some lie between.", "The hybrid's gaps of these glasses can miss those of real films by about 2 eV either way. Silica's is 9.9 eV against a measured 8.9 (Afanas'ev and Stesmans, 2000), and MgO's barriers on GaN are 2.3 eV for holes and 0.1 for electrons, against a measured 1.2 and 2.8 (Supardan and colleagues, 2019)."], "quench_ps": 14.1, "partly_crystallised": false, "density_g_cm3": 4.772, "optical_permittivity_zz": 4.685, "gap_ev": {"r2scan": 3.564, "hse06": 4.462, "dielectric_dependent_pbe0": 4.912, "dielectric_dependent_pbe0_with_vibrations": 4.762}, "cations": {"B": {"anions_around": 3.0, "median_bond_angstrom": 1.398}, "Zr": {"anions_around": 6.536, "median_bond_angstrom": 2.155}}, "largest_force_left_ev_angstrom": 1.156, "structure_from_learned_potential": {"lattice_angstrom": [[10.953, 0.0, 0.0], [0.0, 10.953, 0.0], [0.0, 0.0, 10.953]], "sites_fractional": [["Zr", 0.9155, 0.3241, 0.8117], ["Zr", 0.8133, 0.1639, 0.3494], ["B", 0.9508, 0.7592, 0.2347], ["Zr", 0.2207, 0.5638, 0.5159], ["O", 0.5423, 0.7582, 0.733], ["Zr", 0.5038, 0.5626, 0.7634], ["Zr", 0.2315, 0.3582, 0.7579], ["Zr", 0.2395, 0.4491, 0.0458], ["N", 0.8029, 0.1786, 0.7616], ["O", 0.4808, 0.2458, 0.5685], ["O", 0.2427, 0.0623, 0.93], ["Zr", 0.7573, 0.8733, 0.3836], ["O", 0.8812, 0.5357, 0.4291], ["Zr", 0.6813, 0.9901, 0.9009], ["N", 0.8564, 0.439, 0.675], ["O", 0.3017, 0.6851, 0.3666], ["O", 0.2254, 0.6621, 0.0207], ["O", 0.789, 0.7071, 0.8141], ["O", 0.4114, 0.7345, 0.178], ["Zr", 0.4197, 0.5312, 0.2632], ["O", 0.1185, 0.3102, 0.1252], ["B", 0.5017, 0.4238, 0.9962], ["N", 0.0608, 0.6649, 0.4648], ["N", 0.0351, 0.8, 0.1613], ["O", 0.8647, 0.9581, 0.9525], ["Zr", 0.259, 0.0142, 0.4166], ["Zr", 0.2102, 0.7286, 0.1935], ["Zr", 0.9636, 0.3874, 0.5195], ["O", 0.6761, 0.1801, 0.222], ["B", 0.8851, 0.0652, 0.0134], ["B", 0.6564, 0.849, 0.124], ["O", 0.9113, 0.2076, 0.5076], ["O", 0.9934, 0.7411, 0.7425], ["N", 0.2005, 0.8721, 0.8363], ["O", 0.2237, 0.5392, 0.2123], ["O", 0.9381, 0.324, 0.0074], ["B", 0.0233, 0.2479, 0.0711], ["O", 0.3699, 0.4698, 0.6648], ["O", 0.3961, 0.72, 0.549], ["Zr", 0.1511, 0.6809, 0.8441], ["B", 0.2599, 0.9359, 0.933], ["O", 0.0767, 0.2382, 0.7726], ["O", 0.0925, 0.9168, 0.41], ["O", 0.7357, 0.3389, 0.8941], ["B", 0.9482, 0.6429, 0.4102], ["B", 0.3631, 0.207, 0.5894], ["O", 0.1995, 0.6977, 0.6602], ["Zr", 0.5113, 0.4119, 0.5106], ["O", 0.7205, 0.3921, 0.4985], ["N", 0.4267, 0.5146, 0.0566], ["Zr", 0.8375, 0.0493, 0.6254], ["O", 0.7735, 0.1286, 0.0182], ["O", 0.3016, 0.306, 0.9297], ["O", 0.5638, 0.3777, 0.32], ["O", 0.5674, 0.3367, 0.0647], ["Zr", 0.1671, 0.0546, 0.7441], ["Zr", 0.2133, 0.3033, 0.3229], ["O", 0.4038, 0.8781, 0.3933], ["O", 0.88, 0.0071, 0.287], ["O", 0.6412, 0.786, 0.4816], ["N", 0.5799, 0.8748, 0.0214], ["O", 0.3494, 0.3392, 0.1968], ["O", 0.44, 0.9805, 0.8047], ["Zr", 0.0682, 0.8302, 0.5708], ["O", 0.5993, 0.6271, 0.9326], ["Zr", 0.7671, 0.6368, 0.9983], ["B", 0.7072, 0.2307, 0.8338], ["N", 0.6402, 0.5388, 0.6373], ["O", 0.9536, 0.6437, 0.9291], ["O", 0.5843, 0.6013, 0.3231], ["O", 0.0983, 0.4171, 0.3987], ["O", 0.4587, 0.1001, 0.0702], ["Zr", 0.7275, 0.496, 0.3182], ["O", 0.6019, 0.164, 0.855], ["B", 0.3754, 0.7651, 0.4357], ["B", 0.9125, 0.7006, 0.8239], ["O", 0.2839, 0.1951, 0.4907], ["Zr", 0.4407, 0.7113, 0.9987], ["N", 0.9945, 0.117, 0.072], ["Zr", 0.4318, 0.9394, 0.1829], ["O", 0.2432, 0.9217, 0.2267], ["N", 0.3169, 0.1893, 0.7118], ["N", 0.3515, 0.4489, 0.4224], ["O", 0.7552, 0.5013, 0.1226], ["Zr", 0.4953, 0.223, 0.2109], ["O", 0.861, 0.8572, 0.5492], ["O", 0.0072, 0.0014, 0.669], ["Zr", 0.3606, 0.8348, 0.7067], ["O", 0.4135, 0.0887, 0.3026], ["O", 0.1567, 0.4875, 0.8763], ["O", 0.7552, 0.7711, 0.1141], ["N", 0.1397, 0.1351, 0.3118], ["Zr", 0.0603, 0.0011, 0.2211], ["O", 0.8373, 0.3345, 0.2684], ["N", 0.2417, 0.9483, 0.6011], ["B", 0.7421, 0.4581, 0.6109], ["O", 0.5069, 0.4142, 0.872], ["O", 0.3325, 0.8807, 0.0182], ["Zr", 0.4113, 0.1487, 0.8868], ["O", 0.7272, 0.0486, 0.468], ["O", 0.3565, 0.6745, 0.8313], ["N", 0.8755, 0.72, 0.3242], ["Zr", 0.6977, 0.76, 0.6478], ["O", 0.1187, 0.4358, 0.6246], ["O", 0.6262, 0.8988, 0.2363], ["Zr", 0.7565, 0.3059, 0.0912], ["O", 0.7166, 0.9381, 0.7275]]}, "structure_after_r2scan": {"lattice_angstrom": [[10.774, -0.267, -0.311], [-0.267, 10.568, 0.104], [-0.311, 0.104, 11.41]], "sites_fractional": [["Zr", 0.9255, 0.3385, 0.8093], ["Zr", 0.7846, 0.1829, 0.3483], ["B", 0.8973, 0.7648, 0.2286], ["Zr", 0.2359, 0.5569, 0.5331], ["O", 0.5357, 0.7508, 0.7178], ["Zr", 0.515, 0.5551, 0.7724], ["Zr", 0.228, 0.3633, 0.7673], ["Zr", 0.2228, 0.4406, 0.0475], ["N", 0.7988, 0.1935, 0.7422], ["O", 0.5003, 0.2782, 0.5992], ["O", 0.2548, 0.0659, 0.9216], ["Zr", 0.7501, 0.8728, 0.3807], ["O", 0.9436, 0.5073, 0.3475], ["Zr", 0.6465, 0.9761, 0.8687], ["N", 0.8713, 0.4624, 0.6793], ["O", 0.2817, 0.6797, 0.3617], ["O", 0.2059, 0.6555, 0.0215], ["O", 0.7767, 0.7144, 0.8023], ["O", 0.4033, 0.7338, 0.1823], ["Zr", 0.4056, 0.547, 0.2662], ["O", 0.1252, 0.2785, 0.1069], ["B", 0.5044, 0.4333, 0.011], ["N", 0.0449, 0.6454, 0.4888], ["N", 0.0069, 0.7893, 0.1761], ["O", 0.8472, 0.9095, 0.9531], ["Zr", 0.2604, 0.0129, 0.4291], ["Zr", 0.182, 0.7194, 0.1855], ["Zr", 0.9667, 0.4223, 0.5197], ["O", 0.6823, 0.1558, 0.1885], ["B", 0.8722, 0.0257, 0.0046], ["B", 0.6607, 0.8647, 0.1433], ["O", 0.8955, 0.2357, 0.4972], ["O", 0.9823, 0.7324, 0.7297], ["N", 0.2014, 0.8697, 0.8369], ["O", 0.2083, 0.5235, 0.2095], ["O", 0.9384, 0.2963, 0.9965], ["B", 0.022, 0.2162, 0.0588], ["O", 0.3555, 0.4856, 0.6834], ["O", 0.3718, 0.7228, 0.544], ["Zr", 0.1376, 0.676, 0.8439], ["B", 0.2662, 0.9357, 0.9312], ["O", 0.0747, 0.2312, 0.772], ["O", 0.0948, 0.9023, 0.416], ["O", 0.7409, 0.342, 0.8821], ["B", 0.9602, 0.6289, 0.3927], ["B", 0.3848, 0.2226, 0.6109], ["O", 0.1955, 0.6984, 0.6712], ["Zr", 0.5562, 0.4177, 0.4894], ["O", 0.7665, 0.4708, 0.488], ["N", 0.4206, 0.5154, 0.0629], ["Zr", 0.833, 0.0643, 0.615], ["O", 0.7663, 0.0972, 0.9875], ["O", 0.295, 0.3106, 0.9378], ["O", 0.6196, 0.2855, 0.369], ["O", 0.5851, 0.359, 0.0827], ["Zr", 0.1688, 0.055, 0.7434], ["Zr", 0.2417, 0.3005, 0.3531], ["O", 0.3943, 0.88, 0.392], ["O", 0.8759, 0.022, 0.3068], ["O", 0.6261, 0.7728, 0.4659], ["N", 0.61, 0.8483, 0.0271], ["O", 0.3677, 0.3469, 0.2225], ["O", 0.4613, 0.9625, 0.8253], ["Zr", 0.0601, 0.8252, 0.5751], ["O", 0.5982, 0.6301, 0.9307], ["Zr", 0.7672, 0.7153, 0.9917], ["B", 0.7074, 0.2359, 0.8148], ["N", 0.6431, 0.5403, 0.64], ["O", 0.9503, 0.6636, 0.92], ["O", 0.5875, 0.5341, 0.3141], ["O", 0.1353, 0.4049, 0.4383], ["O", 0.4573, 0.1063, 0.0756], ["Zr", 0.7653, 0.5148, 0.2721], ["O", 0.5978, 0.1674, 0.8406], ["B", 0.3556, 0.7646, 0.4314], ["B", 0.9013, 0.7025, 0.8123], ["O", 0.3134, 0.1933, 0.5065], ["Zr", 0.4413, 0.7072, 0.0052], ["N", 0.9832, 0.0817, 0.0682], ["Zr", 0.4109, 0.9426, 0.1896], ["O", 0.2264, 0.9139, 0.221], ["N", 0.3283, 0.1999, 0.7234], ["N", 0.3807, 0.46, 0.4336], ["O", 0.7766, 0.5725, 0.1093], ["Zr", 0.5097, 0.2259, 0.218], ["O", 0.85, 0.8535, 0.5439], ["O", 0.0032, 0.0036, 0.6602], ["Zr", 0.356, 0.8233, 0.7107], ["O", 0.4072, 0.0948, 0.3003], ["O", 0.1279, 0.4727, 0.8816], ["O", 0.7784, 0.8194, 0.1702], ["N", 0.1489, 0.1325, 0.3255], ["Zr", 0.046, 0.9966, 0.2364], ["O", 0.8265, 0.3417, 0.2268], ["N", 0.2421, 0.9513, 0.6104], ["B", 0.7625, 0.493, 0.6115], ["O", 0.4999, 0.4026, 0.8925], ["O", 0.3356, 0.8817, 0.0207], ["Zr", 0.4168, 0.1772, 0.9017], ["O", 0.7158, 0.0474, 0.4632], ["O", 0.3579, 0.67, 0.8436], ["N", 0.861, 0.7069, 0.3356], ["Zr", 0.6908, 0.7592, 0.6292], ["O", 0.117, 0.4457, 0.6429], ["O", 0.6049, 0.9069, 0.238], ["Zr", 0.7595, 0.2776, 0.0652], ["O", 0.7079, 0.9441, 0.7071]]}, "run_times": ["r²SCAN and HSE06 on the channel's crystal in our DFT code (8 atoms): 8 s on 16 vCPUs (Intel Xeon).", "melt, quench and vibrations of the glass with PET-MAD, 6 runs (107 atoms): 848 to 1,834 s each on 4 vCPUs (AMD EPYC, Intel Xeon).", "r²SCAN relaxation of the glass in our DFT code, 6 runs (107 atoms): 286 to 743 s each on 16 vCPUs (Intel Xeon).", "levels of the glass in our DFT code, once with HSE06 and twice with dielectric-dependent PBE0, 6 runs (107 atoms): 267 to 460 s each on 16 vCPUs (Intel Xeon).", "melt and quench of the insulator on the channel with PET-MAD, 10 runs (286 atoms): 586 to 2,228 s each on 16 vCPUs (AMD EPYC, Intel Xeon).", "r²SCAN relaxation of the stack in our DFT code, 10 runs (382 atoms): 258 to 573 s each on 16 vCPUs (Intel Xeon)."]}